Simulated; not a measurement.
{"formula": "CaWF5", "space_group": "C2/c", "property": "band gap", "method": {"name": "HSE06, without phonons or spin–orbit coupling", "program": "dft", "known_error": "In our one test on a magnet of a 4d or 5d metal HSE06's gap was about 2 eV wider than the measured one, and in 44 magnetic insulators of 3d metals it missed by 0.7 eV on average."}, "notes": ["Excitations within a partly filled d shell can absorb light far below this gap.", "Spin–orbit coupling, which is left out, may change this gap.", "An atomic sphere holds only a third to three quarters of a 4d or 5d ion's spin.", "Coordinates of k are in the reciprocal axes of the conventional cell.", "The remaining notes are on the crystal's structure and ground state.", "The gap in r²SCAN+U may be too narrow, but a U on Mo or W can also open a gap in a crystal that is really a metal.", "The magnetic orders were compared without spin–orbit coupling, which is strong on W, and can change which is lowest.", "r²SCAN+U can choose the wrong magnetic order, or give one to a crystal that really has none."], "caution": "The crystal's structure or ground state is in some doubt; see the notes after the results.", "values": {"band_gap_eV": 3.26, "gap_type": "indirect", "valence_top_at": "zone-boundary point k = (1, 0, −0.5)", "conduction_bottom_at": "Γ", "least_direct_gap_eV": 3.31, "least_direct_gap_at": "Γ", "band_gap_with_spin_orbit_eV": null, "sizes_of_the_largest_moments_within_atomic_spheres_μB": {"W": 1.45}}, "structure": {"cell": {"a": 9.248, "b": 6.797, "c": 7.78, "beta": 113.97}, "sites": [["Ca", "4e", 0, 0.4656, 0.25], ["W", "4a", 0, 0, 0], ["F", "4e", 0, 0.1133, 0.25], ["F", "8f", 0.0087, 0.3036, 0.9701], ["F", "8f", 0.2406, 0.0286, 0.627]], "relaxed_in": "r²SCAN+U (U = 3 eV on W)", "starting_structure": "a calculated one from the Alexandria database"}, "ground_state": {"method": "r²SCAN+U", "program": "dft", "energy_above_hull_meV_per_atom": 49, "band_gap_eV": 3.52, "band_gap_with_spin_orbit_eV": 3.47, "magnetic_order": "antiferromagnetic"}, "notes_on_the_results": {"notes": ["HSE06 with spin–orbit coupling isn't set up here for magnets. The change that the coupling makes in r²SCAN+U would leave a gap of 3.21 eV, but what it does to this partly filled shell there needn't hold in HSE06.", "The remaining notes are on the crystal's structure and ground state.", "The lowest calculated mixture of competing phases rests on the fitted energy of W, with which that metal's compounds are usually off by 0.1 eV for each of its atoms, and seldom by over 0.3. Alloys and other metal-rich compounds of W are left out in r²SCAN+U, and one of them might lower the mixture.", "In rougher runs, whose k-points may differ, another magnetic order lies only 2.2 meV per W above the one that is given, and has a gap in r²SCAN+U that is about 0.3 eV narrower."]}, "run_times": {"this_property": ["HSE06 single point with band energies (14 atoms, 30 k-points, bands at 4 k-points, spin-polarised): 17 s on 16 vCPUs (AMD EPYC).", "PBEsol+U single point (14 atoms, 15 k-points, spin-polarised): 8 s on 4 vCPUs (AMD EPYC).", "HSE06 single point (14 atoms, 30 k-points, spin-polarised): 24 s on 16 vCPUs (AMD EPYC).", "Together these used 11 vCPU-minutes."]}}